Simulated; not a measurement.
{"title": "HCl breaking the Sn–Si back bond of (*Si)₂(*SiH)SnH, on Si(100)-(2×1), with one H on each dimer atom", "sort": "cleavage of a back bond", "process": "chemical etching, by neutral molecules or atoms in a vacuum, with no ions, light or solvent", "equation": "(*Si)₂(*SiH)SnH + HCl(g) → (*Si)(*SiH)SnHCl + *SiH", "notation": "A star marks an atom that is bound to the rest of the solid, a dot a dangling bond, and (g) one molecule or atom in the gas.", "surface": "Si(100)-(2×1), with one H on each dimer atom. Sn took the place of the reacting Si atom.", "molecules": ["HCl, hydrogen chloride"], "series": [{"series": "A molecule breaks one of a surface atom's bonds (the proton's relay: none; the surface: Si(100)-(2×1), with one H on each dimer atom; the site: 1; the bond: to *Si (a back bond); the atom's end groups: H; the atom's bonds to the solid: 3; the reacting element: Sn)", "what_changes": "the etchant", "here": "HCl"}, {"series": "A molecule breaks one of a surface atom's bonds (the etchant: HCl; the proton's relay: none; the surface: Si(100)-(2×1), with one H on each dimer atom; the site: 1; the atom's end groups: H; the atom's bonds to the solid: 3; the reacting element: Sn; the kind of bond: one to the solid)", "what_changes": "the bond", "here": "to *Si (a back bond)"}, {"series": "A molecule breaks one of a surface atom's bonds (the etchant: HCl; the proton's relay: none; the surface: Si(100)-(2×1), with one H on each dimer atom; the site: 1; the bond: to *Si (a back bond); the atom's end groups: H; the atom's bonds to the solid: 3)", "what_changes": "the reacting element", "here": "Sn"}], "method": {"slab": "The slab was cut from the bulk crystal, with 7 atomic layers and an H-capped back. The lowest 2 layers and their H are held. For this record DFT relaxed all but the 32 held atoms of the slab's 80 (SnSi₅₅H₂₄), in a periodic cell of 10.87 by 10.87 Å at 90° (1.18 nm²) that is 25 Å high. The cell's sides and the held atoms' places were set beforehand, with our DFT code, another plane-wave PAW code.", "dft": "Plane-wave PAW DFT in VASP 6.6.1, with a cutoff of 500 eV, a 2×2 mesh of k-points shifted from Γ by 0.5 and 0.5 of a step, Gaussian smearing of 0.01 eV and a dipole correction. Each gas is one molecule in a box, at the same cutoff. The PAW datasets are VASP's Cl_h, H_GW, Si and Sn_d, whose projectors are applied in real space on slabs. Structures were converged on r²SCAN+rVV10's own forces, to 0.03 eV/Å unless a doubt says otherwise, by our optimiser, in which a learned potential only chooses the next point. A few later relaxations took BFGS steps instead. Each energy is then a single point from a fresh start, with its total moment held at a whole number. Where a closed shell on a slab had orbitals that polarise easily, or a narrow gap, a start with opposed moments was tried too, and a triplet if that won, if the gap was narrow or, in r²SCAN+rVV10, if one atom had filled and empty levels close together. A molecule with a small gap was tried at other total moments. Other methods began from r²SCAN+rVV10's moments, and on a slab kept an open shell's total. The lowest state is given, and that search can miss a lower one. The values in HSE06-D3(BJ), rev-vdW-DF2 and RPBE are such single points on r²SCAN+rVV10's structures, and not those methods' own minima or saddles. RPBE has no dispersion term, so can put a state that dispersion binds, as it does a large adsorbed molecule, far too high. Short launches in RPBE start each run, seed its spins, and print the charges of r²SCAN+rVV10's orbitals, which they then hold still. Their energies and forces, of which VASP can warn, aren't used. HSE06's exact exchange is on VASP's coarser grid (PRECFOCK = Fast), which by an estimate puts about 1% of such cases off by 0.02 to 0.05 eV, or over 10% of a small value.", "search": "Paths were searched with the potential PET-MAD (PET-MAD-S 1.6, learned from r²SCAN without spin), with D3(BJ) added. From 2 choices of reacting atoms it relaxed 284 poses with the bonds half made, tried to climb from 2 of them to saddles, and drove the bonds from 78 other starts, and found 5 paths, repeats included. 3 of the lowest paths were then tried in DFT. A path, or another reaction altogether, may exist. Beside those counts, a second search from 22 new starts, with another learned potential, offered DFT two further paths.", "zero_point_terms": "They are harmonic, from the vibrations of 12 atoms at and around the reacting bonds, with all the others held. DFT's are from central differences of 0.03 Å, which soften the turning of an X–H, so that a free H₂'s or HF's reads up to about 200i cm⁻¹. "}, "known_errors": ["Where 17 saddles from the same search were set against experiments, mostly for small molecules on silicon and metals, r²SCAN+rVV10's energy from the gas was off by 0.38 eV on average (70% of their mean size), and too low in 16. Against seven measured activation energies of eliminations from silanes, halodisilanes and germanes in the gas, r²SCAN+rVV10 with zero-point terms was off by 0.18 eV on average (8%), and missed our mark on the changes between like reactions (0.28 eV off, or about 100% of their mean size). On those molecules ωB97M-V (7%) and CCSD(T) (5%) met our marks. The highest step of one atom's removal didn't predict the measured activation energies of eight whole etches of Si and SiO₂, and missed our mark. Three of those, all by halogens or their atoms, had a stage for which no path to a stable product was found, and the other five were off by 0.8 eV on average (about 80%). These checks, and any counts of repeated searches, are from calculations in our DFT code, another code. The quickest 26 of 28 steps that were searched afresh in both codes had the same sort of outcome, though in one a search found only a part of the path. Their r²SCAN+rVV10 barriers and other energies differed by a mean 0.018 eV (under 2%), and by at most 0.05 eV but for two reaction energies (0.13 and 0.28 eV), whose searches probably found different products. The other 2 weren't compared.", "In a random 44 steps with a whole barrier, a harder search from another seed moved that by a mean 0.04 eV (3%), and lowered no highest saddle by over 0.05 eV, but in two it found only a barrier 0.3 or 0.5 eV (5 or 48%) higher. Of eight with a partial or stray path, it lowered one by 1.05 eV (75% of those barriers' mean). Of 11 with no barrier, it gave a saddle in one. ", "Energies are electronic ones, extrapolated to no smearing, with no zero-point, thermal or entropy terms and no spin–orbit coupling. They hold for this slab and coverage, and the slab's size wasn't varied for this case."], "doubts": ["This is the flat monohydride, whereas a wafer that was last cleaned in HF is rougher and richer in H."], "reacting_bonds": {"mechanism_searched": "The reacting Sn atom gains Cl, and the Si atom from which it parts gains H.", "where_the_product's_search_began": "directly", "bonds_to_form": ["Sn49–Cl81", "Si48–H82"], "bonds_to_break": ["Cl81–H82", "Sn49–Si48"]}, "outcome": "No path for this step was found, so the barrier is unknown. The search ended thus: “A fragment took another site first.” The product is the lowest that a separate search with the potential found, relaxed by DFT. That was the first search's, and a lower one was then found.", "values": [{"quantity": "barrier", "definition": "No path was found.", "eV": null}, {"quantity": "adsorption energy", "definition": "The energy of the adsorbed complex less that of the reactants apart. It's negative where the gas binds, before it reacts. Only places near the reacting sites were searched.", "eV": {"r²SCAN+rVV10": -0.18, "HSE06-D3(BJ)": -0.23, "rev-vdW-DF2": -0.19, "RPBE": 0.12}, "agreement": "The slab's 3 methods with dispersion agree on the sign, and span 0.05 eV, or 28% of r²SCAN+rVV10's value. RPBE, without dispersion, has the opposite sign to r²SCAN+rVV10.", "zero_point_term_to_add_eV": {"r²SCAN+rVV10": 0.03}}, {"quantity": "reaction energy", "definition": "The energy of the surface after the step less that of the reactants apart. It's negative where the step releases energy.", "eV": {"r²SCAN+rVV10": -0.12, "HSE06-D3(BJ)": -0.04, "rev-vdW-DF2": -0.11, "RPBE": 0.26}, "agreement": "The slab's 3 methods with dispersion agree on the sign, and span 0.08 eV, or 67% of r²SCAN+rVV10's value. RPBE, without dispersion, has the opposite sign to r²SCAN+rVV10.", "zero_point_term_to_add_eV": {"r²SCAN+rVV10": 0.05}}, {"quantity": "reaction energy to the lowest product found", "definition": "The same equation's energy, to the lowest product found, which was built from another form of it by exchanging the places of unlike groups on one or two atoms, and relaxed by DFT. No path to that product was calculated. This case's series take this value. Its route or site: directly. In it Si48 is bonded to H82, Si36, Si56 and Si33; Sn49 is bonded to H73, Cl81, Si52 and Si41; Cl81 is bonded to Sn49; H82 is bonded to Si48.", "eV": {"r²SCAN+rVV10": -0.23, "HSE06-D3(BJ)": -0.13, "rev-vdW-DF2": -0.21, "RPBE": 0.18}, "agreement": "The slab's 3 methods with dispersion agree on the sign, and span 0.10 eV, or 43% of r²SCAN+rVV10's value. RPBE, without dispersion, has the opposite sign to r²SCAN+rVV10."}], "states": {"about": "All of these are r²SCAN+rVV10's, unless a key names another method. An atom's number is its place in the cell, and a bonded neighbour is any atom within about 1.3 times the sum of the covalent radii, which at a saddle can be a mere contact. Energies count from the surface before the step, with any arriving gas far away. Stiff vibrations are the harmonic ones above 1300 cm⁻¹, of the atoms around the reacting bonds alone. A slab's gap and edges are those of the whole thin slab at its k-points, surface states and underside included, so they aren't the material's own. Those points omit Γ, so they can overstate even the slab's gap, and serve only to compare states. Where a molecule has no bound empty level, its LUMO is a state of its box. The dipole is the whole cell's, and is positive where its positive end is on top. Bader's charges are left out where their basins were doubtful, and on a slab with covalent bonds between like atoms, where their signs can mislead. Hirshfeld's are on another scale, and are usually several times smaller. ", "in_order": [{"state": "the surface before the step", "is": "a minimum", "lengths_Å": {"Sn49–Si48": 2.57}, "stiff_vibrations_per_cm": [1865, 2153, 2159], "bonded_neighbours_Å": {"Si48": "Si56 2.34, Si36 2.35, Si33 2.37, Sn49 2.57", "Sn49": "H73 1.72, Si48 2.57, Si41 2.57, Si52 2.63"}, "hirshfeld_charges_e": {"Si48": -0.03, "Sn49": 0.17}, "gap_eV": {"r²SCAN+rVV10": 1.66, "HSE06-D3(BJ)": 2.08}, "band_edges_from_the_vacuum_eV": {"r²SCAN+rVV10": {"highest_filled": -5.16, "lowest_empty": -3.5}, "HSE06-D3(BJ)": {"highest_filled": -5.39, "lowest_empty": -3.31}}, "dipole_e_Å": 0.05}, {"state": "the arriving gas", "is": "a molecule of HCl", "lengths_Å": {"Cl81–H82": 1.28}, "stiff_vibrations_per_cm": [2979], "bonded_neighbours_Å": {"Cl81": "H82 1.28", "H82": "Cl81 1.28"}, "hirshfeld_charges_e": {"Cl81": -0.11, "H82": 0.11}, "homo_lumo_gap_eV": {"r²SCAN+rVV10": 7.79, "HSE06-D3(BJ)": 8.3}}, {"state": "the adsorbed complex", "is": "a minimum off the path, the lowest that was found with the gas whole, which may lie at another site", "energy_eV": -0.18, "lengths_Å": {"Cl81–H82": 1.29, "H82–H73": 1.78, "H82–Sn49": 3.03}, "stiff_vibrations_per_cm": [1780, 2162, 2177, 2733], "bonded_neighbours_Å": {"Sn49": "H73 1.73, Si41 2.56, Si48 2.57, Si52 2.62", "H73": "Sn49 1.73", "Cl81": "H82 1.29", "H82": "Cl81 1.29"}, "hirshfeld_charges_e": {"Sn49": 0.17, "H73": -0.08, "Cl81": -0.07, "H82": 0.07}, "gap_eV": {"r²SCAN+rVV10": 1.67, "HSE06-D3(BJ)": 2.08}, "dipole_e_Å": -0.05}, {"state": "the surface after the step", "is": "a minimum", "energy_eV": -0.12, "lengths_Å": {"Sn49–Cl81": 2.37, "Si48–H82": 1.48, "Cl81–H82": 2.76, "Sn49–Si48": 3.75}, "stiff_vibrations_per_cm": [1837, 2154, 2192, 2212], "bonded_neighbours_Å": {"Si48": "H82 1.48, Si36 2.34, Si56 2.34, Si33 2.34", "Sn49": "H73 1.73, Cl81 2.37, Si52 2.61, Si41 2.65", "Cl81": "Sn49 2.37", "H82": "Si48 1.48"}, "hirshfeld_charges_e": {"Si48": 0.05, "Sn49": 0.3, "Cl81": -0.19, "H82": -0.1}, "gap_eV": {"r²SCAN+rVV10": 1.75, "HSE06-D3(BJ)": 2.18}, "band_edges_from_the_vacuum_eV": {"r²SCAN+rVV10": {"highest_filled": -5.62, "lowest_empty": -3.87}, "HSE06-D3(BJ)": {"highest_filled": -5.87, "lowest_empty": -3.68}}, "dipole_e_Å": -0.22}]}, "structures": {"about": "Positions in Å of the reacting groups and the atoms that hold them, with the vacuum along +z. The minima and saddles are r²SCAN+rVV10's. The slab is periodic in its plane, so two bonded atoms may be printed a cell apart.", "the surface before the step": "Si33 -0.02 5.43 12.47; Si36 2.72 2.72 12.26; Si41 4.20 6.80 13.72; Si48 1.35 3.96 13.72; Sn49 3.21 4.95 15.19; Si52 5.06 3.09 15.00; Si56 0.47 2.17 14.94; H73 2.76 5.39 16.78", "the surface after the step": "Si33 -0.07 5.43 12.40; Si36 2.73 2.74 12.25; Si41 4.22 6.78 13.84; Si48 1.29 3.97 13.62; Sn49 4.02 5.13 15.90; Si52 5.22 2.97 15.05; Si56 0.48 2.22 14.94; H73 5.02 5.79 17.16; Cl81 2.02 4.92 17.15; H82 2.13 4.91 14.39"}, "run_times": ["r²SCAN+rVV10 relaxation in VASP, with the learned potential PET-MAD choosing the steps (80 atoms): 569 s on 16 vCPUs (AMD EPYC).", "r²SCAN+rVV10 single point in VASP, after a rough start in RPBE, 10 runs (80 to 82 atoms): 153 to 373 s each on 32 vCPUs (AMD EPYC, Intel Xeon).", "search for the step's paths with the learned potential PET-MAD and D3(BJ), 2 runs (82 atoms): 2,692 to 3,817 s each on 16 vCPUs (AMD EPYC).", "starts for a second search with the learned potential PET-MAD and D3(BJ), 2 runs (82 atoms): 185 to 242 s each on 8 vCPUs (AMD EPYC).", "searches for saddles and their ends with a learned potential, and not DFT, 2 runs (82 atoms): 13 to 52 s each on one shared H100.", "single points on a second search's paths with the learned potential PET-MAD and D3(BJ), 2 runs (82 atoms): 30 to 72 s each on 4 vCPUs (AMD EPYC).", "r²SCAN+rVV10 relaxation in VASP, with the learned potential PET-MAD choosing the steps, 8 runs (80 to 82 atoms): 269 to 889 s each on 32 vCPUs (AMD EPYC, Intel Xeon).", "r²SCAN+rVV10 relaxation of a molecule in VASP, with the learned potential PET-MAD choosing the steps (2 atoms): 57 s on 8 vCPUs (AMD EPYC).", "r²SCAN+rVV10 single point of a molecule in VASP, after a rough start in RPBE (2 atoms): 91 s on 8 vCPUs (AMD EPYC).", "r²SCAN+rVV10 search for saddles and their ends in VASP, with the learned potential PET-MAD choosing the steps, 2 runs (82 atoms): 14,919 to 21,648 s each on 32 vCPUs (AMD EPYC, Intel Xeon).", "search for the lowest product with the learned potential PET-MAD and D3(BJ) (82 atoms): 178 s on 16 vCPUs (AMD EPYC).", "r²SCAN+rVV10 relaxation in VASP, by BFGS steps (82 atoms): 810 s on 32 vCPUs (Intel Xeon).", "rev-vdW-DF2 single point in VASP, after a rough start in RPBE, 5 runs (80 to 82 atoms): 246 to 556 s each on 16 vCPUs (AMD EPYC, Intel Xeon).", "RPBE single point in VASP, after a rough start in RPBE, 5 runs (80 to 82 atoms): 117 to 241 s each on 16 vCPUs (AMD EPYC, Intel Xeon).", "HSE06-D3(BJ) single point in VASP, after a rough start in RPBE, 5 runs (80 to 82 atoms): 812 to 1,770 s each on 32 vCPUs (AMD EPYC, Intel Xeon).", "rev-vdW-DF2 single point of a molecule in VASP, after a rough start in RPBE (2 atoms): 48 s on 8 vCPUs (AMD EPYC).", "RPBE single point of a molecule in VASP, after a rough start in RPBE (2 atoms): 26 s on 8 vCPUs (AMD EPYC).", "HSE06-D3(BJ) single point of a molecule in VASP, after a rough start in RPBE (2 atoms): 37 s on 8 vCPUs (AMD EPYC).", "r²SCAN+rVV10 force constants by finite differences in VASP, 4 runs (80 to 82 atoms): 4,285 to 5,533 s each on 32 vCPUs (AMD EPYC).", "r²SCAN+rVV10 force constants by finite differences in VASP (2 atoms): 359 s on 8 vCPUs (AMD EPYC)."]}